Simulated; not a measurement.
{"formula": "Y2Zn3Si", "space_group": "Pmc2_1", "property": "optical response and colour of a metal", "method": {"name": "r²SCAN", "program": "dft", "known_error": "In our tests on 21 metals, its reflectance near 633 nm missed the measured one by 4 percentage points in the median, but by 19 to 28 in copper, TiN and AuAl₂, and in an earlier test by 38 in VN."}, "notes": ["The spectrum is that of independent particles, without local fields or spin–orbit coupling. The free electrons' damping isn't calculated, but taken as 0.1 eV. The transitions between bands are smeared by 0.1 eV, and their lifetimes, which would smooth peaks and dips, are left out.", "A reflectance is a flat surface's at normal incidence, and the colour is that of its mirror reflection in daylight. They and ε are means over polarisations. The film is free-standing and has that mean ε, and the sunlight is AM1.5G. The sphere is far smaller than the wavelength, and a value for a range is a mean over photon energy.", "The lowest plasmon is taken as the first energy at which ε₁ rises through zero with an ε₂ under 2, or under 5 if that zero is sharp. The strongest peak of energy loss can lie far higher. Over 8 eV ε₁ often grazes zero, so the plasmon can be many eV wide, and another zero could have counted. Its energy hasn't been tested against measurement."], "values": {"unscreened_plasma_energy_of_free_electrons_eV": 2.24, "least_unscreened_plasma_energy_over_polarisations_eV": 1.37, "polarisation_of_plasmon_and_onset": "along b", "lowest_plasmon_eV": 14.03, "interband_onset_eV": null, "reflectance_percent": {"450 nm": 44, "550 nm": 54, "633 nm": 54, "650 nm": 53}, "permittivity_at_633_nm": {"ε1": -1.0, "ε2": 21}, "interband_ε2": {"0.5 eV": 38, "0.75 eV": 48, "1 eV": 30, "1.25 eV": 36, "1.5 eV": 28, "2 eV": 20, "3 eV": 11, "5 eV": 9.7}, "plasmonic_quality_−ε1/ε2_at_633_nm": 0.05, "colour_CIELAB": {"L*": 78, "a*": -1, "b*": 9, "C*": 9}, "sunlight_absorbed_by_an_opaque_piece_percent": 45, "daylight_through_a_10_nm_film_percent": 28, "width_of_hyperbolic_range_eV": 0.0, "absorption_of_a_small_sphere_in_water_um2_per_um3": {"400 to 700 nm": 18, "700 to 1350 nm": 5.4}, "mean_interband_ε2_from_800_to_2500_nm": 37}, "structure": {"cell": {"a": 4.305, "b": 7.457, "c": 7.287}, "sites": [["Y", "2a", 0, 0.0093, 0], ["Y", "2b", 0.5, 0.4905, 0.0009], ["Zn", "2a", 0, 0.335, 0.2949], ["Zn", "2a", 0, 0.3331, 0.7146], ["Zn", "2b", 0.5, 0.1671, 0.7537], ["Si", "2b", 0.5, 0.1656, 0.2397]], "relaxed_in": "r²SCAN", "starting_structure": "a calculated one, made by putting other elements into a structure from the Materials Project or the Crystallography Open Database and relaxing it with the learned potential PET-OMat"}, "ground_state": {"method": "r²SCAN", "program": "dft", "energy_above_hull_meV_per_atom": 14, "magnetic_order": "none"}, "notes_on_the_results": {"notes": ["The free electrons' plasma energy is 2.24 eV (2.5 along a, 2.6 along b and 1.4 along c). The plasmon is given for light polarised along b, where the crystal conducts best. That polarisation's ε₁ first rises through zero at 0.47 eV, but with an ε₂ of 40 that is too damped to count as a plasmon. The lowest zero that is sharp, or has little loss, is the plasmon at 14.03 eV.", "Up to 8 eV, the mean ε₂ of the transitions between bands has a local peak of 13 at 4.3 eV. For light polarised along b, the ε₂ of the transitions between bands is already over 1 at 0.3 eV, the lowest energy that is looked at, so no onset is given. A clear window, in which it stays under 1 just above the plasmon, is looked for only where the plasmon lies under 5 eV.", "At 633 nm, by axis, ε is 4.3 + 17i along a, 1.4 + 17i along b and −8.7 + 28i along c. Depending on the polarisation, it reflects 48% along a, 49% along b and 65% along c, a contrast of 17 points.", "The absorption of a small sphere of it in water has no strong, clear peak between 0.5 and 5 eV, but rises to 57 μm² per μm³ by 5 eV. The sphere's plasmon needs ε₁ near −3.5 and a small ε₂.", "From 1.59 eV to 4.34 eV, ε₁ is negative for one polarisation and positive for another, and that is the widest of several such stretches. But to count as hyperbolic it has to be larger in size than ε₂ in both, and no such range is 0.05 eV wide. Within that stretch it comes nearest at 2.72 eV, where ε is 1.6 + 11i along a, 3.7 + 12i along b and −3.9 + 10i along c."]}, "run_times": {"this_property": ["r²SCAN single point with independent-particle optics (12 atoms, 250 k-points, 152 bands, k·p interpolation between the k-points): 3.2 min on 4 vCPUs (AMD EPYC)."]}}